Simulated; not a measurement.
{"formula": "Mg14FeBi", "space_group": "P-6m2", "property": "relaxed structure and formation energy", "method": {"name": "r²SCAN", "program": "dft", "known_error": "On magnetic metals in our tests, it missed measured formation enthalpies by 0.08 eV per atom and volumes by 2% on average. Its competing phases and elements may have used any of our builds. Put on one zero, their energies agreed within 0.13 meV per atom in nine of ten, but about one magnetic run in fifty ended in another state."}, "notes": ["A learned potential took the relaxation's first steps, and DFT finished it. No distortion of lower symmetry was looked for, except any that an order of spins or orbitals brings, so the crystal may be unstable against one.", "The values with spin–orbit coupling rest on a further run, with no atom moved and the spins started along c. All the others leave it out.", "The hull is built from a list of measured and predicted phases of these elements, in the same method. Most of those were relaxed by a learned potential and then loosely by DFT, which in a few left the potential's cell as it was.", "In our tests the cohesive energies of 22 transition metals missed by 0.4 eV per atom on average, and a compound carries its elements' errors in proportion.", "Without spin–orbit coupling, which lowers free atoms of Tl, Pb, Bi and Po, the cohesive energy is too high.", "The states at the Fermi level are averaged over about 0.1 eV.", "A label such as Mg1 counts that element's sites, in the structure's order.", "The relaxed crystal is itself among the listed phases, one from the Materials Project.", "r²SCAN puts the magnetic metals Cr, Fe and Co too low in energy beside many of their compounds, so one that has been made can seem unstable, most of all where that element is among its competing phases. In our tests, the formation energies of CoSb, Co₂P, Zr₂Co, HfCo₂, FeGe, FeSi and Cr₃Si lay about 0.1 to 0.2 eV per atom above measured ones, but those of Pt's alloys with Cr or Fe (CrPt₃, FePt, FePt₃ and Fe₃Pt) lay about as far below.", "r²SCAN can give a metal moments that are too large, or that the real one lacks, and can choose the wrong order."], "caution": "Some of these results are doubtful; see the notes after them.", "values": {"formation_energy_eV_per_atom": 0.055, "energy_above_hull_meV_per_atom": 106, "cohesive_energy_eV_per_atom": 1.88, "band_gap_eV": 0.0, "states_at_fermi_level_per_eV_per_atom": 0.42, "unenhanced_sommerfeld_coefficient_mJ_per_K2_per_mol_of_atoms": 0.99, "density_g_per_cm3": 2.84, "volume_Å3_per_atom": 22.08, "magnetic_order": "ferromagnetic", "kind_of_order_is_decided_in_this_method": false, "net_moment_μB_per_formula_unit": 2.92, "formation_energy_with_spin_orbit_eV_per_atom": 0.061, "band_gap_with_spin_orbit_eV": 0.0, "states_at_fermi_level_with_spin_orbit_per_eV_per_atom": 0.41, "dimensions_of_bonding": 3, "is_polar": false, "nearest_neighbours_Å": {"Mg–Fe": 3.04, "Mg–Mg": 3.06, "Mg–Bi": 3.16}, "neighbours": {"Mg1": "12 Mg (6 at 3.14 and 6 at 3.16 Å) [anticuboctahedron]", "Mg2": "10 Mg at 3.06 to 3.18 Å and 2 Fe at 3.16 Å [anticuboctahedron]", "Mg3": "10 Mg at 3.14 to 3.24 Å and 2 Bi at 3.16 Å [anticuboctahedron]", "Mg4": "1 Fe at 3.04 Å, 10 Mg at 3.06 to 3.24 Å and 1 Bi at 3.23 Å [anticuboctahedron]", "Fe": "12 Mg (6 at 3.04 and 6 at 3.16 Å) [anticuboctahedron]", "Bi": "12 Mg (6 at 3.16 and 6 at 3.23 Å) [anticuboctahedron]"}, "lowest_mixture_of_other_formulas": [{"formula": "Mg", "share_of_atoms": 0.781}, {"formula": "Mg3Bi2", "space_group": "Ia-3", "share_of_atoms": 0.156, "formation_energy_eV_per_atom": -0.324, "structure_is_from": "the Materials Project"}, {"formula": "Fe", "share_of_atoms": 0.062}], "energy_above_that_mixture_meV_per_atom": 106}, "structure": {"cell": {"a": 6.312, "c": 10.237}, "sites": [["Mg", "2g", 0, 0, 0.2508], ["Mg", "3j", 0.8348, 0.1652, 0], ["Mg", "3k", 0.833, 0.167, 0.5], ["Mg", "6n", 0.4988, 0.5012, 0.2385], ["Fe", "1c", "1/3", "2/3", 0], ["Bi", "1d", "1/3", "2/3", 0.5]], "relaxed_in": "r²SCAN", "before_relaxation": {"source": "a calculated one from the Alexandria database", "space_group": "P-6m2", "cell": {"a": 6.33, "c": 10.216}, "sites": [["Mg", "2g", 0, 0, 0.2535], ["Mg", "3j", 0.8361, 0.1639, 0], ["Mg", "3k", 0.8316, 0.1684, 0.5], ["Mg", "6n", 0.4972, 0.5028, 0.2352], ["Fe", "1c", "1/3", "2/3", 0], ["Bi", "1d", "1/3", "2/3", 0.5]]}}, "notes_on_the_results": {"notes": ["The formation energy is relative to hcp Mg, ferromagnetic bcc Fe and rhombohedral Bi.", "Another structure of this formula, one from the Materials Project in space group Amm2, lies 10 meV per atom above the crystal.", "The magnetic order is undecided, since an order that lay near or below parallel spins in rougher runs has no final run on this structure.", "A distortion to a lower symmetry strains the crystal by up to 0.3% and shifts atoms by up to 0.02 Å, which is averaged out in the structure that is given."]}, "run_times": {"relaxation_and_ground_state": ["The learned potential PET-OMat, first guess at the structure, which DFT may not use (16 atoms): 9 s on 4 vCPUs (AMD EPYC).", "r²SCAN single point, 2 runs (16 atoms): 18 s (144 k-points, light settings) and 36 s (48 k-points, spin-polarised) on 4 vCPUs (Intel Xeon).", "r²SCAN single point, 6 runs (spin-polarised): from 48 s (32 atoms, 72 k-points, light settings) to 5.9 min (32 atoms, 320 k-points) on 16 vCPUs, summing to 12 min.", "r²SCAN relaxation (16 atoms, 144 k-points, spin-polarised, 5 steps): 2.5 min on 16 vCPUs (Intel Xeon).", "r²SCAN relaxation (32 atoms, 60 k-points, spin-polarised, 4 steps): 12 min on 32 vCPUs (Intel Xeon).", "r²SCAN single point (16 atoms, 144 k-points, spin-polarised, light settings): 85 s on 4 vCPUs (Intel Xeon).", "r²SCAN single point, 2 runs (spin-polarised): 43 s (32 atoms, 72 k-points, light settings) and 2.7 min (16 atoms, 847 k-points) on 16 vCPUs (Intel Xeon).", "r²SCAN single point, 2 runs (32 atoms, 320 k-points, spin-polarised): 8.8 to 12 min each on 32 vCPUs.", "r²SCAN relaxation (32 atoms, 60 k-points, spin-polarised, 4 steps): 92 s on 16 vCPUs (Intel Xeon).", "r²SCAN single point with band energies (16 atoms, 648 k-points, bands at 134 k-points, spin-polarised): 78 s on 16 vCPUs (AMD EPYC).", "r²SCAN single point with density of states (16 atoms, 75 k-points, 600-point k-mesh for the density of states, spin-polarised): 25 s on 16 vCPUs (Intel Xeon).", "r²SCAN+SOC single point with density of states (16 atoms, 75 k-points, 600-point k-mesh for the density of states): 3.4 min on 16 vCPUs (Intel Xeon).", "Together these used 24 vCPU-hours."]}}